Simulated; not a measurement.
{"formula": "Ga2VCl8", "space_group": "C2/c", "property": "orbital make-up of the electronic states", "method": {"name": "r²SCAN+U+rVV10 (U = 1 eV on V), with Löwdin's projections of the states", "program": "our DFT code", "known_error": "In our tests on eleven compounds of Cr to Ni, VASP's U, which acts on other orbitals than our DFT code's, gave the d states 1 to 9 points more of the valence edge, in one made the lowest empty state another band's, and moved the d states' centre up by up to 0.4 eV and the anion's p down by up to 0.6 in the five where those were compared, while another choice of orbitals often changes a share by 10 to 60% of itself."}, "notes": ["Our DFT code projects the states on free atoms' orbitals, made orthogonal by Löwdin's method, and our own script averages over energy, so counts and shares are approximate.", "A shell's centre is the mean energy of the middle 80% of its filled states, over all its element's atoms, and its marks are the means around their 10% and 90% points. Its count includes its share of the bonds, so a formally empty shell has one too.", "Energies are from the valence-band top, and states are counted down to −17 eV. A shell may have gaps between its marks, so its centre is a mean and needn't be a level. Weight in a distant band can pull a mark far out, and the centre too.", "The U lowers the filled states of the shell that it acts on and raises the empty ones, so these figures depend on its size.", "The shares of the highest filled and the lowest empty state are means over any states that are degenerate with them. Those within 0.3 eV can differ, since a flatter band nearby can outweigh that state.", "The rest of the states lies in shells that aren't named, such as most elements' outer s, or in no orbital, as between the atoms. Most metals' empty p shells aren't projected on, so their neighbours' counts and shares take in part of that weight.", "The remaining notes are on the crystal's structure and ground state.", "In our tests on five chlorides and bromides, the gap in r²SCAN with a U was up to 1.5 eV too narrow.", "r²SCAN+U+rVV10 can choose the wrong magnetic order, or give one to a crystal that really has none."], "values": {"filled_shells": {"Ga 4s": {"electrons_per_atom": 0.9, "centre_eV": -9.3, "lower_mark_eV": -16.4, "upper_mark_eV": -6.5}, "Ga 4p": {"electrons_per_atom": 1.5, "centre_eV": null, "lower_mark_eV": null, "upper_mark_eV": -3.6}, "V 3d": {"electrons_per_atom": 3.6, "centre_eV": -0.79, "lower_mark_eV": -4.2, "upper_mark_eV": 0.0}, "Cl 3p": {"electrons_per_atom": 5.4, "centre_eV": -3.31, "lower_mark_eV": -5.4, "upper_mark_eV": -2.0}}, "shares_within_0.3_eV_of_the_valence_band_top_percent": {"V 3d": 86, "Cl 3p": 12, "Ga 4s": 1, "the rest": 1}, "shares_within_0.3_eV_of_the_conduction_band_bottom_percent": {"Ga 4s": 43, "Cl 3p": 29, "V 3d": 9, "Ga 4p": 3, "the rest": 17}, "shares_of_the_highest_filled_state_percent": {"V 3d": 85, "Cl 3p": 14, "the rest": 1}, "shares_of_the_lowest_empty_state_percent": {"Ga 4s": 45, "Cl 3p": 27, "V 3d": 5, "Ga 4p": 2, "the rest": 21}}, "structure": {"cell": {"a": 16.984, "b": 7.465, "c": 11.709, "beta": 131.92}, "sites": [["Ga", "8f", 0.0903, 0.2572, 0.0367], ["V", "4e", 0, 1.0123, 0.25], ["Cl", "8f", 0.0718, 0.2264, 0.6913], ["Cl", "8f", 0.0886, 0.2564, 0.2236], ["Cl", "8f", 0.1594, 0.0095, 0.0298], ["Cl", "8f", 0.1666, 0.4949, 0.0532]], "relaxed_in": "r²SCAN+U+rVV10 (U = 1 eV on V)", "starting_structure": "a calculated one from the Alexandria database"}, "ground_state": {"method": "r²SCAN+U+rVV10", "program": "our DFT code", "energy_above_hull_meV_per_atom": 0, "magnetic_order": "antiferromagnetic"}, "notes_on_the_results": {"notes": ["Part of Ga 4p lies far down, among the s bands, which pull its lower mark down to −16.4 eV, and can pull its centre too, which comes out at −8.69 eV, so neither is given as a value."]}, "run_times": {"this_property": ["Our DFT code, r²SCAN+U+rVV10 single point with density of states (22 atoms, 4×4×4 k-mesh, 9×9×9 k-mesh for the density of states, spin-polarised): 4.5 min on 16 vCPUs (AMD EPYC)."]}}